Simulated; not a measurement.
{"series": "on amorphous Al₂O₃ with 7.2 OH per nm²: MCl₄ binds at O–H and loses Cl as HCl", "what_changes": "the central atom M", "about": "These values are gathered from the members' own records, and the series may have further members that aren't given here. A pair of members is compared in the methods that have both. The methods disagree on it if two put it in opposite orders, each by more than any stated margin, and it's otherwise too close to tell if one is within that margin. Signs are counted likewise. A percentage is null where the mean size is within the margin. Agreement between methods doesn't show that they're right.", "quantities": [{"quantity": "the barrier from the lowest earlier minimum on the surface to the saddle, in eV", "methods_and_checks": ["Plane-wave PAW DFT on slabs in the DFT code, with no zero-point terms. A learned potential proposed the structures, r²SCAN+rVV10 converged them, and any other method is a single point on those. This sort of step missed our check against measurements. Against 4 measured apparent activation energies, of silanes with silica's OH and of water with Al–CH₃, with zero-point terms added, r²SCAN+rVV10 was off by 0.27 eV on average (31% of their mean size), and too low in 2. On the same structures the error was 0.26 eV (30%) in HSE06-D3(BJ), 0.28 eV (33%) in rev-vdW-DF2, 0.48 eV (56%) in RPBE. Of 5 differences over 0.3 eV between those cases, r²SCAN+rVV10 had the right sign in 3, and was off by 0.45 eV (55%) on average. One reference was measured in supercritical CO₂, and one is our slope through two measured rates. No barrier of a metal precursor, or on a nitride, was checked. As a rough test of energies, one molecule's ligand exchanges in r²SCAN+rVV10 released this share of a whole cycle's measured heat, which includes the film's condensation: 72% for Al₂O₃. RPBE has no dispersion term, so can put a state that dispersion binds, as it does a large adsorbed molecule, far too high. The methods' agreement is therefore also counted without it."], "members": [{"member": "Hf", "note": "Its own record lists a doubt. It lies at whichever site of one amorphous patch its own search chose, so a difference from another member can be that of their sites. Its saddle is very loose, or another motion's.", "r²SCAN+rVV10": 0.89, "HSE06-D3(BJ)": 0.84, "rev-vdW-DF2": 0.81, "RPBE": 0.63, "ωB97M-V": 0.87}, {"member": "Ti", "note": "Its own record lists a doubt. It lies at whichever site of one amorphous patch its own search chose, so a difference from another member can be that of their sites.", "r²SCAN+rVV10": 0.68, "HSE06-D3(BJ)": 0.67, "rev-vdW-DF2": 0.55, "RPBE": 0.01, "ωB97M-V": 0.84}], "agreement": {"margin": 0.03, "all methods but RPBE": {"on_each_member's_sign": {"agree": 2, "disagree": 0}, "on_each_pair's_order": {"agree": 0, "disagree": 0, "too_close_to_tell": 1}}, "all methods": {"on_each_member's_sign": {"agree": 1, "disagree": 0, "too_close_to_tell": 1}, "on_each_pair's_order": {"agree": 0, "disagree": 0, "too_close_to_tell": 1}}, "HSE06-D3(BJ) against r²SCAN+rVV10": {"on_each_member's_sign": {"agree": 2, "disagree": 0}, "on_each_pair's_order": {"agree": 1, "disagree": 0}, "mean_difference": -0.03, "mean_absolute_difference_as_percent_of_the_mean_size": 3.8, "mean_absolute_difference_in_changes_between_members_as_percent_of_their_mean_size": 19.0}, "rev-vdW-DF2 against r²SCAN+rVV10": {"on_each_member's_sign": {"agree": 2, "disagree": 0}, "on_each_pair's_order": {"agree": 1, "disagree": 0}, "mean_difference": -0.105, "mean_absolute_difference_as_percent_of_the_mean_size": 13.4, "mean_absolute_difference_in_changes_between_members_as_percent_of_their_mean_size": 23.8}, "ωB97M-V against r²SCAN+rVV10": {"on_each_member's_sign": {"agree": 2, "disagree": 0}, "on_each_pair's_order": {"agree": 0, "disagree": 0, "too_close_to_tell": 1}, "mean_difference": 0.07, "mean_absolute_difference_as_percent_of_the_mean_size": 11.5, "mean_absolute_difference_in_changes_between_members_as_percent_of_their_mean_size": 85.7}, "RPBE against r²SCAN+rVV10": {"on_each_member's_sign": {"agree": 1, "disagree": 0, "too_close_to_tell": 1}, "on_each_pair's_order": {"agree": 1, "disagree": 0}, "mean_difference": -0.465, "mean_absolute_difference_as_percent_of_the_mean_size": 59.2, "mean_absolute_difference_in_changes_between_members_as_percent_of_their_mean_size": 195.2}}}, {"quantity": "the largest rise on the whole way from the reactants to the products, any desorption included, in eV", "methods_and_checks": ["Plane-wave PAW DFT on slabs in the DFT code, with no zero-point terms. A learned potential proposed the structures, r²SCAN+rVV10 converged them, and any other method is a single point on those. This sort of step missed our check against measurements. Against 4 measured apparent activation energies, of silanes with silica's OH and of water with Al–CH₃, with zero-point terms added, r²SCAN+rVV10 was off by 0.27 eV on average (31% of their mean size), and too low in 2. On the same structures the error was 0.26 eV (30%) in HSE06-D3(BJ), 0.28 eV (33%) in rev-vdW-DF2, 0.48 eV (56%) in RPBE. Of 5 differences over 0.3 eV between those cases, r²SCAN+rVV10 had the right sign in 3, and was off by 0.45 eV (55%) on average. One reference was measured in supercritical CO₂, and one is our slope through two measured rates. No barrier of a metal precursor, or on a nitride, was checked. As a rough test of energies, one molecule's ligand exchanges in r²SCAN+rVV10 released this share of a whole cycle's measured heat, which includes the film's condensation: 72% for Al₂O₃. RPBE has no dispersion term, so can put a state that dispersion binds, as it does a large adsorbed molecule, far too high. The methods' agreement is therefore also counted without it."], "members": [{"member": "Hf", "note": "Its own record lists a doubt. It lies at whichever site of one amorphous patch its own search chose, so a difference from another member can be that of their sites.", "r²SCAN+rVV10": 1.15, "HSE06-D3(BJ)": 1.1, "rev-vdW-DF2": 1.01, "RPBE": 0.63, "ωB97M-V": 1.13}, {"member": "Ti", "note": "Its own record lists a doubt. It lies at whichever site of one amorphous patch its own search chose, so a difference from another member can be that of their sites.", "r²SCAN+rVV10": 0.68, "HSE06-D3(BJ)": 0.67, "rev-vdW-DF2": 0.55, "RPBE": 0.4, "ωB97M-V": 0.84}], "agreement": {"margin": 0.03, "all methods but RPBE": {"on_each_member's_sign": {"agree": 2, "disagree": 0}, "on_each_pair's_order": {"agree": 1, "disagree": 0}}, "all methods": {"on_each_member's_sign": {"agree": 2, "disagree": 0}, "on_each_pair's_order": {"agree": 1, "disagree": 0}}, "HSE06-D3(BJ) against r²SCAN+rVV10": {"on_each_member's_sign": {"agree": 2, "disagree": 0}, "on_each_pair's_order": {"agree": 1, "disagree": 0}, "mean_difference": -0.03, "mean_absolute_difference_as_percent_of_the_mean_size": 3.3, "mean_absolute_difference_in_changes_between_members_as_percent_of_their_mean_size": 8.5}, "rev-vdW-DF2 against r²SCAN+rVV10": {"on_each_member's_sign": {"agree": 2, "disagree": 0}, "on_each_pair's_order": {"agree": 1, "disagree": 0}, "mean_difference": -0.135, "mean_absolute_difference_as_percent_of_the_mean_size": 14.8, "mean_absolute_difference_in_changes_between_members_as_percent_of_their_mean_size": 2.1}, "ωB97M-V against r²SCAN+rVV10": {"on_each_member's_sign": {"agree": 2, "disagree": 0}, "on_each_pair's_order": {"agree": 1, "disagree": 0}, "mean_difference": 0.07, "mean_absolute_difference_as_percent_of_the_mean_size": 9.8, "mean_absolute_difference_in_changes_between_members_as_percent_of_their_mean_size": 38.3}, "RPBE against r²SCAN+rVV10": {"on_each_member's_sign": {"agree": 2, "disagree": 0}, "on_each_pair's_order": {"agree": 1, "disagree": 0}, "mean_difference": -0.4, "mean_absolute_difference_as_percent_of_the_mean_size": 43.7, "mean_absolute_difference_in_changes_between_members_as_percent_of_their_mean_size": 51.1}}}, {"quantity": "the saddle's energy from the gas, in eV", "methods_and_checks": ["Plane-wave PAW DFT on slabs in the DFT code, with no zero-point terms. A learned potential proposed the structures, r²SCAN+rVV10 converged them, and any other method is a single point on those. This sort of step missed our check against measurements. Against 4 measured apparent activation energies, of silanes with silica's OH and of water with Al–CH₃, with zero-point terms added, r²SCAN+rVV10 was off by 0.27 eV on average (31% of their mean size), and too low in 2. On the same structures the error was 0.26 eV (30%) in HSE06-D3(BJ), 0.28 eV (33%) in rev-vdW-DF2, 0.48 eV (56%) in RPBE. Of 5 differences over 0.3 eV between those cases, r²SCAN+rVV10 had the right sign in 3, and was off by 0.45 eV (55%) on average. One reference was measured in supercritical CO₂, and one is our slope through two measured rates. No barrier of a metal precursor, or on a nitride, was checked. As a rough test of energies, one molecule's ligand exchanges in r²SCAN+rVV10 released this share of a whole cycle's measured heat, which includes the film's condensation: 72% for Al₂O₃. RPBE has no dispersion term, so can put a state that dispersion binds, as it does a large adsorbed molecule, far too high. The methods' agreement is therefore also counted without it."], "members": [{"member": "Hf", "note": "Its own record lists a doubt. It lies at whichever site of one amorphous patch its own search chose, so a difference from another member can be that of their sites. Its saddle is very loose, or another motion's.", "r²SCAN+rVV10": -1.69, "HSE06-D3(BJ)": -1.88, "rev-vdW-DF2": -1.32, "RPBE": 0.2, "ωB97M-V": -1.92}, {"member": "Ti", "note": "Its own record lists a doubt. It lies at whichever site of one amorphous patch its own search chose, so a difference from another member can be that of their sites.", "r²SCAN+rVV10": -0.92, "HSE06-D3(BJ)": -1.08, "rev-vdW-DF2": -0.73, "RPBE": 0.4, "ωB97M-V": -0.86}], "agreement": {"margin": 0.03, "all methods but RPBE": {"on_each_member's_sign": {"agree": 2, "disagree": 0}, "on_each_pair's_order": {"agree": 1, "disagree": 0}}, "all methods": {"on_each_member's_sign": {"agree": 0, "disagree": 2}, "on_each_pair's_order": {"agree": 1, "disagree": 0}}, "HSE06-D3(BJ) against r²SCAN+rVV10": {"on_each_member's_sign": {"agree": 2, "disagree": 0}, "on_each_pair's_order": {"agree": 1, "disagree": 0}, "mean_difference": -0.175, "mean_absolute_difference_as_percent_of_the_mean_size": 13.4, "mean_absolute_difference_in_changes_between_members_as_percent_of_their_mean_size": 3.9}, "rev-vdW-DF2 against r²SCAN+rVV10": {"on_each_member's_sign": {"agree": 2, "disagree": 0}, "on_each_pair's_order": {"agree": 1, "disagree": 0}, "mean_difference": 0.28, "mean_absolute_difference_as_percent_of_the_mean_size": 21.5, "mean_absolute_difference_in_changes_between_members_as_percent_of_their_mean_size": 23.4}, "ωB97M-V against r²SCAN+rVV10": {"on_each_member's_sign": {"agree": 2, "disagree": 0}, "on_each_pair's_order": {"agree": 1, "disagree": 0}, "mean_difference": -0.085, "mean_absolute_difference_as_percent_of_the_mean_size": 11.1, "mean_absolute_difference_in_changes_between_members_as_percent_of_their_mean_size": 37.7}, "RPBE against r²SCAN+rVV10": {"on_each_member's_sign": {"agree": 0, "disagree": 2}, "on_each_pair's_order": {"agree": 1, "disagree": 0}, "mean_difference": 1.6, "mean_absolute_difference_as_percent_of_the_mean_size": 123.0, "mean_absolute_difference_in_changes_between_members_as_percent_of_their_mean_size": 74.0}}}, {"quantity": "the adsorption energy, in eV", "methods_and_checks": ["Plane-wave PAW DFT on slabs in the DFT code, with no zero-point terms. A learned potential proposed the structures, r²SCAN+rVV10 converged them, and any other method is a single point on those. This sort of step missed our check against measurements. Against 4 measured apparent activation energies, of silanes with silica's OH and of water with Al–CH₃, with zero-point terms added, r²SCAN+rVV10 was off by 0.27 eV on average (31% of their mean size), and too low in 2. On the same structures the error was 0.26 eV (30%) in HSE06-D3(BJ), 0.28 eV (33%) in rev-vdW-DF2, 0.48 eV (56%) in RPBE. Of 5 differences over 0.3 eV between those cases, r²SCAN+rVV10 had the right sign in 3, and was off by 0.45 eV (55%) on average. One reference was measured in supercritical CO₂, and one is our slope through two measured rates. No barrier of a metal precursor, or on a nitride, was checked. As a rough test of energies, one molecule's ligand exchanges in r²SCAN+rVV10 released this share of a whole cycle's measured heat, which includes the film's condensation: 72% for Al₂O₃. RPBE has no dispersion term, so can put a state that dispersion binds, as it does a large adsorbed molecule, far too high. The methods' agreement is therefore also counted without it."], "members": [{"member": "Hf", "note": "Its own record lists a doubt. In its adsorbed state a bond of the surface's own has already changed. It lies at whichever site of one amorphous patch its own search chose, so a difference from another member can be that of their sites.", "r²SCAN+rVV10": -2.57, "HSE06-D3(BJ)": -2.72, "rev-vdW-DF2": -2.13, "RPBE": -0.43, "ωB97M-V": -2.79}, {"member": "Ti", "note": "Its own record lists a doubt. It lies at whichever site of one amorphous patch its own search chose, so a difference from another member can be that of their sites.", "r²SCAN+rVV10": -1.6, "HSE06-D3(BJ)": -1.75, "rev-vdW-DF2": -1.27, "RPBE": 0.39, "ωB97M-V": -1.71}], "agreement": {"margin": 0.03, "all methods but RPBE": {"on_each_member's_sign": {"agree": 2, "disagree": 0}, "on_each_pair's_order": {"agree": 1, "disagree": 0}}, "all methods": {"on_each_member's_sign": {"agree": 1, "disagree": 1}, "on_each_pair's_order": {"agree": 1, "disagree": 0}}, "HSE06-D3(BJ) against r²SCAN+rVV10": {"on_each_member's_sign": {"agree": 2, "disagree": 0}, "on_each_pair's_order": {"agree": 1, "disagree": 0}, "mean_difference": -0.15, "mean_absolute_difference_as_percent_of_the_mean_size": 7.2, "mean_absolute_difference_in_changes_between_members_as_percent_of_their_mean_size": 0.0}, "rev-vdW-DF2 against r²SCAN+rVV10": {"on_each_member's_sign": {"agree": 2, "disagree": 0}, "on_each_pair's_order": {"agree": 1, "disagree": 0}, "mean_difference": 0.385, "mean_absolute_difference_as_percent_of_the_mean_size": 18.5, "mean_absolute_difference_in_changes_between_members_as_percent_of_their_mean_size": 11.3}, "ωB97M-V against r²SCAN+rVV10": {"on_each_member's_sign": {"agree": 2, "disagree": 0}, "on_each_pair's_order": {"agree": 1, "disagree": 0}, "mean_difference": -0.165, "mean_absolute_difference_as_percent_of_the_mean_size": 7.9, "mean_absolute_difference_in_changes_between_members_as_percent_of_their_mean_size": 11.3}, "RPBE against r²SCAN+rVV10": {"on_each_member's_sign": {"agree": 1, "disagree": 1}, "on_each_pair's_order": {"agree": 1, "disagree": 0}, "mean_difference": 2.06, "mean_absolute_difference_as_percent_of_the_mean_size": 99.0, "mean_absolute_difference_in_changes_between_members_as_percent_of_their_mean_size": 15.5}}}, {"quantity": "the reaction energy, in eV", "methods_and_checks": ["Plane-wave PAW DFT on slabs in the DFT code, with no zero-point terms. A learned potential proposed the structures, r²SCAN+rVV10 converged them, and any other method is a single point on those. This sort of step missed our check against measurements. Against 4 measured apparent activation energies, of silanes with silica's OH and of water with Al–CH₃, with zero-point terms added, r²SCAN+rVV10 was off by 0.27 eV on average (31% of their mean size), and too low in 2. On the same structures the error was 0.26 eV (30%) in HSE06-D3(BJ), 0.28 eV (33%) in rev-vdW-DF2, 0.48 eV (56%) in RPBE. Of 5 differences over 0.3 eV between those cases, r²SCAN+rVV10 had the right sign in 3, and was off by 0.45 eV (55%) on average. One reference was measured in supercritical CO₂, and one is our slope through two measured rates. No barrier of a metal precursor, or on a nitride, was checked. As a rough test of energies, one molecule's ligand exchanges in r²SCAN+rVV10 released this share of a whole cycle's measured heat, which includes the film's condensation: 72% for Al₂O₃. RPBE has no dispersion term, so can put a state that dispersion binds, as it does a large adsorbed molecule, far too high. The methods' agreement is therefore also counted without it."], "members": [{"member": "Hf", "note": "Its own record lists a doubt. It lies at whichever site of one amorphous patch its own search chose, so a difference from another member can be that of their sites.", "r²SCAN+rVV10": -1.43, "HSE06-D3(BJ)": -1.62, "rev-vdW-DF2": -1.12, "RPBE": 0.08, "ωB97M-V": -1.66}, {"member": "Ti", "note": "Its own record lists a doubt. It lies at whichever site of one amorphous patch its own search chose, so a difference from another member can be that of their sites.", "r²SCAN+rVV10": -0.95, "HSE06-D3(BJ)": -1.19, "rev-vdW-DF2": -0.82, "RPBE": -0.23, "ωB97M-V": -1.12}], "agreement": {"margin": 0.03, "all methods but RPBE": {"on_each_member's_sign": {"agree": 2, "disagree": 0}, "on_each_pair's_order": {"agree": 1, "disagree": 0}}, "all methods": {"on_each_member's_sign": {"agree": 1, "disagree": 1}, "on_each_pair's_order": {"agree": 0, "disagree": 1}}, "HSE06-D3(BJ) against r²SCAN+rVV10": {"on_each_member's_sign": {"agree": 2, "disagree": 0}, "on_each_pair's_order": {"agree": 1, "disagree": 0}, "mean_difference": -0.215, "mean_absolute_difference_as_percent_of_the_mean_size": 18.1, "mean_absolute_difference_in_changes_between_members_as_percent_of_their_mean_size": 10.4}, "rev-vdW-DF2 against r²SCAN+rVV10": {"on_each_member's_sign": {"agree": 2, "disagree": 0}, "on_each_pair's_order": {"agree": 1, "disagree": 0}, "mean_difference": 0.22, "mean_absolute_difference_as_percent_of_the_mean_size": 18.5, "mean_absolute_difference_in_changes_between_members_as_percent_of_their_mean_size": 37.5}, "ωB97M-V against r²SCAN+rVV10": {"on_each_member's_sign": {"agree": 2, "disagree": 0}, "on_each_pair's_order": {"agree": 1, "disagree": 0}, "mean_difference": -0.2, "mean_absolute_difference_as_percent_of_the_mean_size": 16.8, "mean_absolute_difference_in_changes_between_members_as_percent_of_their_mean_size": 12.5}, "RPBE against r²SCAN+rVV10": {"on_each_member's_sign": {"agree": 1, "disagree": 1}, "on_each_pair's_order": {"agree": 0, "disagree": 1}, "mean_difference": 1.11, "mean_absolute_difference_as_percent_of_the_mean_size": 93.7, "mean_absolute_difference_in_changes_between_members_as_percent_of_their_mean_size": 164.6}}}]}